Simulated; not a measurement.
{"formula": "SrCrO4", "space_group": "Cmcm", "property": "spin–orbit splittings at the band edges", "method": {"name": "r²SCAN with spin–orbit coupling", "program": "dft", "known_error": "In our tests on 11 semiconductors with no atom heavier than tellurium, r²SCAN's split-off energies were typically 5% under the measured ones (in Carrier and Wei, arXiv:cond-mat/0403409), while its gaps are usually too narrow, and its spin splittings have had only one test against measurement (Sakano et al., arXiv:1205.3005)."}, "notes": ["The bands, and so the gap, were made self-consistent with spin–orbit coupling, with no atom moved.", "The crystal has an inversion, which with time reversal keeps every level twofold, so no band's spins are split.", "Coordinates of k are in the reciprocal axes of the conventional cell.", "The remaining notes are on the crystal's structure and ground state.", "In a chromate or an alkali metal's vanadate, the gap in r²SCAN can be too wide, as four were by 15 to 23% in our tests."], "structure": {"cell": {"a": 7.472, "b": 6.575, "c": 7.576}, "sites": [["Sr", "4c", 0, 0.1388, 0.25], ["Cr", "4c", 0, 0.6425, 0.25], ["O", "8f", 0, 0.2077, 0.5768], ["O", "8g", 0.1759, 0.4937, 0.25]], "relaxed_in": "r²SCAN", "starting_structure": "a calculated one from the Alexandria database"}, "values": {"r²SCAN_gap_without_the_coupling_eV": 2.78, "r²SCAN_gap_with_the_coupling_eV": 2.78, "valence_top_at": "zone-boundary point k = (1, 0, 0)", "conduction_bottom_at": "zone-boundary point k = (1, 0, 0)", "valence_spin_splitting_meV": 0, "valence_spin_splitting_coefficient_α_eV_Å": 0, "conduction_spin_splitting_meV": 0, "conduction_spin_splitting_coefficient_α_eV_Å": 0}, "measured": ["Measured on SrCrO4 (P21/c): band gap 2.44 eV.", "Measured on SrCrO4 (P21/c): band gap 2.44 eV (powder, UV-visible diffuse reflectance)."], "ground_state": {"method": "r²SCAN", "program": "dft", "energy_above_hull_meV_per_atom": 15, "magnetic_order": "none"}, "notes_on_the_results": {"notes": ["Without the coupling, neither edge is a threefold level that lies clear of the other bands, so no split-off energy is given.", "The remaining notes are on the crystal's structure and ground state.", "The crystal lies 15 meV per atom above another structure of this formula, a measured one (COD 9014695) in space group P2_1/c."]}, "run_times": {"this_property": ["r²SCAN+SOC single point with band energies (12 atoms, 63 k-points, with a search for the band edges over many further k-points): 9 s on 16 vCPUs (AMD EPYC)."]}}